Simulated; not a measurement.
{"formula": "NiRuSb4", "space_group": "P2/m", "property": "orbital make-up of the electronic states", "method": {"name": "r²SCAN, with Löwdin's projections of the states", "program": "our DFT code", "known_error": "In our tests on 61 crystals, our DFT code and VASP agreed within 0.05 eV on a centre and 1 point on a share nine times in ten, but another choice of orbitals often changes a share by 10 to 60% of itself, and typically moves a centre by 0.1 eV, or by 0.3 for an early metal's d and 0.7 for a metal's p."}, "notes": ["Our DFT code projects the states on free atoms' orbitals, made orthogonal by Löwdin's method, and our own script averages over energy, so counts and shares are approximate.", "A shell's centre is the mean energy of the middle 80% of its filled states, over all its element's atoms, and its marks are the means around their 10% and 90% points. Its count includes its share of the bonds, so a formally empty shell has one too.", "Energies are from the Fermi level, and states are counted down to −12 eV, or −17 for Sb 5s and Sb 5p. A shell may have gaps between its marks, so its centre is a mean and needn't be a level. Weight in a distant band can pull a mark far out, and the centre too.", "Densities of states are of both spins, and are converged to about 5%, except beside narrow peaks and in dips. Those at the Fermi level are averaged over about 0.1 eV, so beside a steep edge they take in its tail.", "The rest of the states lies in shells that aren't named, such as most elements' outer s, or in no orbital, as between the atoms. Most metals' empty p shells aren't projected on, so their neighbours' counts and shares take in part of that weight.", "These states are calculated without spin–orbit coupling, which would split Sb 5p.", "The remaining notes are on the crystal's structure and ground state.", "The magnetic orders were compared without spin–orbit coupling, which is strong on Ru, and can change which is lowest.", "r²SCAN can give a metal moments that are too large, or that the real one lacks, and can choose the wrong order."], "caution": "The crystal's structure or ground state is in some doubt; see the notes after the results.", "values": {"filled_shells": {"Ni 3d": {"electrons_per_atom": 8.9, "centre_eV": -2.62, "lower_mark_eV": -3.9, "upper_mark_eV": -1.6}, "Ru 4d": {"electrons_per_atom": 7.6, "centre_eV": -2.58, "lower_mark_eV": -5.1, "upper_mark_eV": -1.1}, "Sb 5s": {"electrons_per_atom": 1.7, "centre_eV": -9.66, "lower_mark_eV": -11.8, "upper_mark_eV": -5.2}, "Sb 5p": {"electrons_per_atom": 3.3, "centre_eV": -3.49, "lower_mark_eV": -7.1, "upper_mark_eV": -1.1}}, "states_at_the_fermi_level_per_eV_per_atom": 0.21, "mean_states_per_eV_per_atom_in_ranges_from_the_fermi_level": {"−1.5 to 0 eV": 0.51, "−0.3 to 0 eV": 0.2, "0 to 0.3 eV": 0.29, "0 to 1.5 eV": 0.48}, "shares_at_the_fermi_level_percent": {"Sb 5p": 48, "Ru 4d": 21, "Ni 3d": 18, "Sb 5s": 9, "the rest": 3}, "states_at_the_fermi_level_per_eV_per_atom_of_its_element": {"Ni 3d": 0.23, "Ru 4d": 0.26, "Sb 5s": 0.028, "Sb 5p": 0.15}}, "structure": {"cell": {"a": 5.707, "b": 3.45, "c": 6.533, "beta": 90.18}, "sites": [["Ni", "1a", 0, 0, 0], ["Ru", "1h", 0.5, 0.5, 0.5], ["Sb", "2m", 0.1895, 0, 0.6432], ["Sb", "2n", 0.2996, 0.5, 0.1365]], "relaxed_in": "r²SCAN", "starting_structure": "a calculated one from the Open Quantum Materials Database"}, "ground_state": {"method": "r²SCAN", "program": "our DFT code", "energy_above_hull_meV_per_atom": 34, "magnetic_order": "antiferromagnetic", "kind_of_order_is_decided_in_this_method": false}, "notes_on_the_results": {"notes": ["Within 1.5 eV of the Fermi level the density of states, per eV and atom and averaged over about 0.1 eV, is highest (1.02) at −1.45 eV. Within 1.5 eV of the Fermi level it is lowest (0.19) at −0.20 eV.", "The remaining notes are on the crystal's structure and ground state.", "The magnetic order is undecided, since the lowest states are too close to rank with confidence."]}, "run_times": {"this_property": ["Our DFT code, r²SCAN single point with density of states (12 atoms, 180 k-points, 1,140-point k-mesh for the density of states, spin-polarised): 71 s on 16 vCPUs (AMD EPYC)."]}}